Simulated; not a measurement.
{"formula": "Na2UF8", "space_group": "I4/mmm", "property": "Seebeck coefficient against doping and temperature", "of": {"carriers": "electrons"}, "method": {"name": "Boltzmann equation at a constant relaxation time, on r²SCAN's bands with spin–orbit coupling", "program": "The DFT code and BoltzTraP2 26.3.1", "known_error": "In our only tests with gaps over 1 eV in r²SCAN, on three oxides and TiCoSb, whose gaps reach 2.2 eV, it fell short of all 14 measured coefficients, typically by a third."}, "notes": ["BoltzTraP2 interpolated the bands from 33 k-points that symmetry leaves distinct, and misses further points near the edges by about 1 meV.", "Each mass is that of one parabolic band with as many electrons and the same conductivity or Seebeck coefficient.", "The values without an axis are for grains of all orientations side by side.", "While one sign of carrier conducts, the coefficient depends on how the relaxation time changes with energy, and not on its length. The second set of values has scattering in proportion to the density of states, which in doped crystals missed measurements by more, nearly always falling short, and sometimes had the wrong sign.", "Doping only moves the Fermi level in the static crystal's bands, which is crude at 10²¹ per cm³. Phonon drag and polarons are left out, and whether the crystal can be so doped or so heated isn't calculated.", "The remaining notes are on the crystal's structure and ground state.", "In our tests against measurement, r²SCAN bound uranium's fluorides and chlorides too strongly, by 0.06 to 0.24 eV per atom, and most at its highest valences.", "Where empty 5f levels set the gap, that in r²SCAN can be far narrower than a hybrid functional's, and we haven't tested it against measurement.", "With spin–orbit coupling a gap in r²SCAN is usually too narrow, so it needn't be nearer the real one than the gap without."], "caution": "Some of these results are doubtful; see the notes after them.", "values": {"net_doping_per_cm3": [1e+18, 1e+19, 1e+20, 1e+21], "seebeck_coefficient_microvolt_per_K": {"300 K": [-865, -666, -468, -267], "600 K": [-879, -680, -482, -281], "900 K": [-886, -688, -489, -288]}, "seebeck_coefficient_with_scattering_by_density_of_states_microvolt_per_K": {"300 K": [-886, -688, -489, -288], "600 K": [-886, -688, -489, -288], "900 K": [-890, -691, -492, -292]}, "seebeck_coefficient_by_axis_microvolt_per_K": {"a": {"300 K": [-862, -664, -465, -264], "600 K": [-880, -681, -482, -282], "900 K": [-888, -690, -491, -291]}, "c": {"300 K": [-870, -672, -473, -272], "600 K": [-877, -678, -480, -278], "900 K": [-882, -684, -485, -284]}}, "conductivity_over_relaxation_time_1e18_per_ohm_m_s": {"300 K": [0.00026, 0.0026, 0.026, 0.25], "600 K": [0.00015, 0.0015, 0.015, 0.14], "900 K": [9.9e-05, 0.00099, 0.0099, 0.096]}, "conductivity_over_relaxation_time_by_axis_1e18_per_ohm_m_s": {"a": {"300 K": [0.00025, 0.0025, 0.025, 0.24], "600 K": [0.00014, 0.0014, 0.014, 0.14], "900 K": [9.7e-05, 0.00097, 0.0097, 0.094]}, "c": {"300 K": [0.00027, 0.0027, 0.027, 0.26], "600 K": [0.00016, 0.0016, 0.016, 0.15], "900 K": [0.0001, 0.001, 0.01, 0.1]}}, "fermi_level_above_the_conduction_band_bottom_eV": {"300 K": [-0.23, -0.17, -0.11, -0.05], "600 K": [-0.49, -0.37, -0.25, -0.13], "900 K": [-0.75, -0.58, -0.4, -0.21]}, "conductivity_mass_in_electron_masses": {"300 K": [110, 110, 110, 110], "600 K": [190, 190, 190, 200], "900 K": [280, 280, 280, 290]}, "seebeck_mass_in_electron_masses": {"300 K": [18, 18, 18, 17], "600 K": [9.9, 9.9, 9.8, 9.4], "900 K": [7.0, 7.0, 6.9, 6.7]}, "highest_power_factor_over_relaxation_time_1e10_W_per_m_K2_s": {"300 K": 1.8, "600 K": 1.1, "900 K": 0.8}, "doping_at_that_power_factor_per_cm3": {"300 K": 1e+21, "600 K": 1e+21, "900 K": 1e+21}, "seebeck_coefficient_at_that_power_factor_microvolt_per_K": {"300 K": -267, "600 K": -281, "900 K": -288}, "gap_of_these_bands_eV": 3.02}, "structure": {"cell": {"a": 5.497, "c": 10.466}, "sites": [["Na", "4d", 0, 0.5, 0.25], ["U", "2a", 0, 0, 0], ["F", "16m", 0.2215, 0.2215, 0.1182]], "relaxed_in": "r²SCAN", "starting_structure": "a calculated one from the Materials Project"}, "ground_state": {"method": "r²SCAN", "program": "dft", "energy_above_hull_meV_per_atom": 0, "magnetic_order": "none"}, "notes_on_the_results": {"notes": ["The electrons are so heavy that they may hop rather than move in bands, which the calculation assumes.", "The bands have a gap of 3.02 eV, against a gap of 3.21 eV without spin–orbit coupling. r²SCAN puts empty f bands too low and filled ones too high, so these results would be unreliable if the narrow f bands of U lay near a band edge, which this calculation doesn't tell.", "Within 0.3 eV of their bottom, the conduction bands have minima at the zone-boundary point k = (0.5, 0, 0.5) (one valley), at the zone-boundary point k = (0, 0, 1) (one valley, 0.02 eV higher) and at the zone-boundary point k = (0, 0, 1) (one valley, 0.15 eV higher). Here k is in the reciprocal axes of the conventional cell. Valleys with a barrier of under 15 meV between them count as one.", "The electrons are so heavy that their band is probably the f band of U, so these values are unreliable.", "The highest power factor is sought among the dopings of 10¹⁷ to 10²¹ per cm³ that give the coefficient the carriers' own sign, and leave the Fermi level within 0.5 eV of the gap. At 300, 600 and 900 K it is still rising at one of those limits."]}, "run_times": {"this_property": ["r²SCAN+SOC single point with band energies, 2 runs (11 atoms, 75 k-points): 7 s (bands at 30 k-points) and 12 s (bands at 43 k-points) on 16 vCPUs (AMD EPYC).", "BoltzTraP2, band interpolation and Boltzmann transport (11 atoms, 18 bands, 33 irreducible k-points): 7 s on 4 vCPUs (Intel Xeon).", "BoltzTraP2, band interpolation and search for valleys (11 atoms, 18 bands, 33 irreducible k-points): 2 s on 4 vCPUs (Intel Xeon).", "Together these used 5.7 vCPU-minutes."]}}